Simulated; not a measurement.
{"formula": "ScNiRuSi2", "space_group": "I-4m2", "property": "Mössbauer parameters", "of": {"nucleus": "99Ru"}, "method": {"name": "r²SCAN", "program": "dft", "known_error": "In our tests its isomer shifts missed 11 measured ones by 0.06 mm/s on average, of a range of 1.9."}, "notes": ["The parameters are for atoms at rest. Velocities are for the γ ray of 89.4 keV. The coupling is eQVzz, for the excited level's tabulated quadrupole moment Q of +231 mb (Stone, IAEA, INDC(NDS)-0833, 2021).", "The isomer shift is against Ru metal, from the density at the nucleus by a straight line that is fitted to the measured shifts of 11 sites. Four of those are complex ions, which we calculated in salts of our own choice. We haven't compared this nucleus's calculated couplings with measured ones."], "values": {"sites": {"Ru": {"isomer_shift_mm_per_s": -0.21, "quadrupole_coupling_mm_per_s": -0.09, "Vzz_1e21_V_per_m2": -1.16, "asymmetry": 0, "Vzz_axis": "along c"}}}, "structure": {"cell": {"a": 3.86, "c": 9.806}, "sites": [["Sc", "2a", 0, 0, 0], ["Ni", "2c", 0, 0.5, 0.25], ["Ru", "2d", 0, 0.5, 0.75], ["Si", "4e", 0, 0, 0.3798]], "relaxed_in": "r²SCAN", "starting_structure": "a calculated one from the Alexandria database"}, "ground_state": {"method": "r²SCAN", "program": "dft", "energy_above_hull_meV_per_atom": 32, "magnetic_order": "none"}, "notes_on_the_results": {"notes": ["By Löwdin's projections, Ru's d orbitals hold 7.62 electrons, and dxy + dx²−y² − (dxz + dyz)/2 − dz² is −0.08, with z along the axis of Vzz. These counts move charge from anions to cations, so they compare only between sites with like neighbours, and to about 0.03 electron. A positive imbalance makes Vzz more positive, but uneven p orbitals, which aren't counted, often outweigh it."]}, "run_times": {"this_property": ["r²SCAN single point with electric field gradients, 2 runs (5 atoms): 27 s (3,087 k-points) and 43 s (5,400 k-points) on 4 vCPUs (AMD EPYC).", "r²SCAN single point (5 atoms, 1,200 k-points): 15 s on 4 vCPUs (AMD EPYC).", "Together these used 5.7 vCPU-minutes."]}}